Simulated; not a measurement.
{"formula": "ScMgGe", "space_group": "P-62m", "property": "electric field gradients and quadrupole couplings", "method": {"name": "r²SCAN", "program": "dft", "known_error": "In our tests on 74 crystals, none a known magnet or with a U, 83 quadrupole couplings lay typically 10% from the measured ones, but small ones can be far off, and in four salts with nearly degenerate d orbitals Fe's Mössbauer splittings were mostly 1.6 to 3 times too large."}, "notes": ["The gradients are for atoms at rest. Vzz is the tensor's principal value of largest size. A coupling is the size of eQVzz/h, for the isotope's tabulated quadrupole moment Q (Stone, IAEA, INDC(NDS)-0833, 2021). A site's number counts its element's sites in the structure's order.", "The gradients are those of the magnetic state, whose order, uneven filling of the orbitals or slight distortion can give a site a gradient or an asymmetry that the structure's symmetry forbids. Where it makes a site's atoms differ, the largest is given. An NQR line leaves out the hyperfine field of that order, which would split it.", "The remaining notes are on the crystal's structure and ground state.", "r²SCAN can give a metal moments that are too large, or that the real one lacks, and can choose the wrong order."], "caution": "Some of these results are doubtful; see the notes after them.", "values": {"sites": {"Sc": {"Vzz_1e21_V_per_m2": 0.71, "asymmetry": 0.16, "Vzz_axis": "at right angles to c (towards a neighbouring Ge)", "isotope": "45Sc", "quadrupole_coupling_size_MHz": 3.8, "highest_NQR_line_MHz": 0.811}, "Mg": {"Vzz_1e21_V_per_m2": 0.48, "asymmetry": 0.65, "isotope": "25Mg", "quadrupole_coupling_size_MHz": 2.29, "highest_NQR_line_MHz": 0.641}, "Ge1": {"Vzz_1e21_V_per_m2": -0.46, "asymmetry": 0.0, "isotope": "73Ge", "quadrupole_coupling_size_MHz": 2.18, "highest_NQR_line_MHz": 0.364}, "Ge2": {"Vzz_1e21_V_per_m2": -3.61, "asymmetry": 0.0, "isotope": "73Ge", "quadrupole_coupling_size_MHz": 17.1, "highest_NQR_line_MHz": 2.85}}}, "structure": {"cell": {"a": 7.101, "c": 4.043}, "sites": [["Sc", "3f", 0.4034, 0, 0], ["Mg", "3g", 0.7452, 0, 0.5], ["Ge", "1a", 0, 0, 0], ["Ge", "2d", "1/3", "2/3", 0.5]], "relaxed_in": "r²SCAN", "starting_structure": "a calculated one from the Alexandria database"}, "ground_state": {"method": "r²SCAN", "program": "dft", "energy_above_hull_meV_per_atom": 62, "magnetic_order": "ferromagnetic"}, "notes_on_the_results": {"notes": ["At Mg, Ge1 and Ge2, a coarser mesh of k-points may change the gradient by up to a quarter, or by 0.04 × 10²¹ V/m² where it is small."]}, "run_times": {"this_property": ["r²SCAN single point with electric field gradients, 2 runs (9 atoms, spin-polarised): 57 s (1,296 k-points) and 4.5 min (2,880 k-points) on 16 vCPUs (Intel Xeon)."]}}